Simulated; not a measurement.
{"material": "amorphous Si₃₃Se₆₇", "family": "infrared chalcogenide glasses", "design": {"base": "Se", "second": "Si", "second_percent": 33, "third": null, "third_percent": 0, "fourth": null, "fourth_percent": 0}, "nominal_atomic_percent": {"Se": 67.0, "Si": 33.0}, "method": "One cell of this glass, which learned potentials quenched from the melt and DFT then relaxed. One cell's values scatter about the glass's. The melts were cooled under a load, which was chosen to bring six trial glasses near their measured densities. So fast a quench leaves more disorder than a real glass has, and the composition may really crystallise or unmix. VASP then calculated the cells in r²SCAN+rVV10 at one k-point, without spin. A cell counts as relaxed if no force is over 0.15 eV/Å. A learned potential proposes how the ions follow a strain or a field, and directions in which it slides are pinned. That can leave one cell's modulus a fifth too high. The moduli are Voigt's averages, an upper bound. Neighbours are counted within 0.4 Å of the sum of their covalent radii but not across four-membered rings, and their means are over the atoms. The mean bond length averages each kind of bond's median. The formation energy is from the elements' crystals and molecules, whose runs had their own cutoff and k-meshes, with no correction. The electrons' responses are plain r²SCAN's. The spectrum is of independent electrons on a finer mesh, with the empty bands raised by HSE06's shift. Tauc's line is fitted where α is 100,000 to 400,000 per cm. The index is at 1550 nm, from that spectrum alone. The index leaves out the defects' absorption, below the Tauc gap or under 0.25 eV in r²SCAN. A nearly gapless cell's index can be a fifth from the others'.", "check_against_measurements": {"summary": "Against measurements on chalcogenide films and glasses, this method's mean error, and its root-mean-square error in a change, were: density 3% low and 4% (32 cases, and 1 with no value); Young's modulus 14% low and 20% (32 cases); index 7% high and 11% (18 cases); dielectric constant κ 4% high and 24% (8 cases, and 2 with no value); Tauc gap 22% low and 29% (27 cases). Over amorphous materials of all sorts, they were 1% high and 2% for 50 bond lengths, and 1% high and 13% for 53 coordination numbers. Between like materials the Tauc gap did no better than predicting no change. There were too few cases to judge dielectric constant κ. No formation energy or thermal conductivity was compared.", "properties": {"density": {"bar": "met", "least_change_taken_as_resolved": "10%"}, "Young's modulus": {"bar": "missed, with an error in a change of 20%, against a bar of 13% and 44% for predicting no change", "least_change_taken_as_resolved": "22%"}, "refractive index": {"bar": "missed, with an error in a change of 11%, against a bar of 3.5% and 22% for predicting no change", "least_change_taken_as_resolved": "13%"}, "mean bond length": {"bar": "missed, with an error in a change of 2.7% among films, against a bar of 2% and 22% for predicting no change", "least_change_taken_as_resolved": "4%"}, "mean coordination number": {"bar": "missed, with an error in a change of 13% (15% among films), against a bar of 10% and 69% for predicting no change", "least_change_taken_as_resolved": "17%"}}, "failed": {"Tauc gap, between like materials": "an error in a change of 29%, against a bar of 9% and 24% for predicting no change"}}, "atoms_in_the_cell": {"Se": 67, "Si": 33}, "density_g_per_cm3": 3.311, "youngs_modulus_gpa": 12.729, "mean_coordination": 2.66, "mean_bond_length_angstrom": 2.292, "formation_energy_ev_per_atom": -0.385, "static_dielectric_constant": 6.453, "refractive_index": 2.127, "tauc_gap_ev": 2.521, "bulk_modulus_gpa": 11.542, "shear_modulus_gpa": 4.835, "electronic_dielectric_constant": 4.655, "hse06_gap_between_levels_at_gamma_ev": 1.434, "failures": [], "structure_from_the_learned_potential": {"cubic_cell_side_angstrom": 14.618, "positions_angstrom": {"Se": [[5.182, 2.166, 13.766], [11.202, 12.755, 12.746], [10.888, 14.087, 4.777], [7.623, 12.675, 2.829], [10.107, 1.76, 11.917], [1.252, 3.932, 7.768], [7.044, 3.461, 2.179], [13.773, 10.134, 12.727], [3.425, 4.372, 5.032], [2.706, 8.779, 11.373], [12.993, 2.979, 6.065], [7.239, 6.741, 4.685], [7.59, 11.831, 13.808], [4.645, 10.863, 3.236], [8.218, 3.988, 6.976], [5.002, 3.708, 8.498], [0.875, 14.068, 12.886], [2.552, 9.708, 0.593], [4.543, 0.062, 3.459], [14.184, 4.239, 4.423], [13.043, 14.394, 3.804], [10.972, 9.291, 10.037], [7.658, 0.443, 5.608], [9.324, 0.26, 0.672], [6.16, 11.909, 6.029], [10.224, 4.552, 0.355], [13.838, 7.44, 10.499], [7.692, 8.694, 12.161], [12.679, 1.274, 14.246], [3.59, 6.867, 7.946], [1.546, 9.915, 4.507], [8.141, 13.741, 10.758], [2.302, 0.767, 9.962], [10.596, 11.327, 1.512], [1.525, 1.211, 5.124], [9.284, 5.337, 11.112], [1.453, 6.665, 2.62], [13.692, 9.108, 1.789], [11.201, 7.782, 13.553], [9.084, 10.301, 4.989], [5.408, 5.918, 11.391], [13.653, 14.233, 7.384], [1.809, 1.419, 1.157], [3.903, 12.283, 11.535], [12.602, 9.581, 5.645], [10.462, 1.496, 7.968], [4.19, 10.298, 8.438], [13.665, 7.441, 5.333], [1.356, 12.844, 2.341], [13.573, 1.814, 10.577], [10.591, 7.85, 2.983], [12.588, 4.686, 12.397], [7.223, 7.0, 8.66], [0.788, 6.842, 13.675], [2.398, 12.769, 6.332], [1.555, 3.318, 12.708], [10.303, 7.003, 6.776], [6.724, 5.857, 14.306], [7.859, 10.509, 8.935], [5.19, 14.159, 8.489], [10.294, 4.686, 3.883], [7.548, 8.955, 1.686], [3.497, 4.67, 0.872], [10.118, 2.259, 4.114], [4.508, 13.198, 0.312], [10.78, 12.349, 8.171], [0.879, 11.818, 9.787]], "Si": [[4.263, 12.358, 7.313], [10.598, 5.646, 12.978], [10.767, 0.265, 13.516], [5.625, 4.003, 0.459], [13.946, 0.941, 5.555], [8.992, 10.079, 10.871], [1.409, 3.459, 5.545], [0.915, 1.369, 11.659], [8.326, 7.057, 2.721], [12.239, 2.444, 12.324], [7.485, 6.779, 10.926], [0.958, 8.124, 0.905], [9.322, 9.904, 2.746], [1.996, 13.381, 11.021], [11.407, 14.224, 7.08], [3.064, 14.25, 1.764], [9.003, 5.543, 5.541], [0.232, 8.308, 3.597], [2.454, 10.844, 2.613], [8.576, 12.681, 8.776], [7.01, 13.598, 7.276], [5.274, 5.891, 9.118], [3.043, 2.74, 14.363], [5.369, 12.843, 2.4], [9.086, 12.146, 12.075], [10.608, 8.635, 5.246], [0.563, 8.455, 12.045], [8.813, 12.68, 0.892], [3.334, 4.695, 7.305], [9.157, 2.06, 6.178], [2.85, 10.762, 10.192], [8.23, 5.195, 1.271], [12.328, 8.63, 11.738]]}}, "structure_relaxed_by_dft": {"cubic_cell_side_angstrom": 14.609, "positions_angstrom": {"Se": [[5.172, 2.14, 13.764], [11.185, 12.747, 12.719], [10.888, 14.076, 4.721], [7.621, 12.636, 2.835], [10.103, 1.756, 11.87], [1.258, 3.925, 7.73], [7.078, 3.42, 2.161], [13.77, 10.137, 12.768], [3.508, 4.326, 5.032], [2.723, 8.803, 11.424], [13.028, 3.01, 6.011], [7.216, 6.734, 4.651], [7.571, 11.83, 13.796], [4.639, 10.836, 3.273], [8.172, 3.977, 6.96], [4.969, 3.726, 8.567], [0.886, 14.066, 12.889], [2.538, 9.712, 0.636], [4.552, 0.067, 3.475], [14.241, 4.262, 4.376], [13.023, 14.445, 3.742], [10.97, 9.318, 10.056], [7.578, 0.456, 5.592], [9.316, 0.267, 0.653], [6.18, 11.883, 6.016], [10.258, 4.555, 0.374], [13.855, 7.477, 10.51], [7.688, 8.738, 12.174], [12.669, 1.28, 14.21], [3.595, 6.881, 7.902], [1.527, 9.882, 4.557], [8.122, 13.742, 10.728], [2.316, 0.775, 9.956], [10.581, 11.332, 1.493], [1.562, 1.187, 5.13], [9.242, 5.368, 11.145], [1.486, 6.631, 2.646], [13.687, 9.054, 1.812], [11.226, 7.768, 13.574], [9.052, 10.296, 4.98], [5.366, 5.998, 11.411], [13.637, 14.228, 7.337], [1.8, 1.395, 1.155], [3.929, 12.293, 11.544], [12.586, 9.542, 5.663], [10.419, 1.474, 7.931], [4.201, 10.273, 8.455], [13.619, 7.383, 5.345], [1.341, 12.834, 2.411], [13.598, 1.836, 10.554], [10.582, 7.875, 2.966], [12.559, 4.694, 12.333], [7.219, 7.01, 8.676], [0.817, 6.835, 13.689], [2.393, 12.71, 6.254], [1.553, 3.314, 12.731], [10.256, 6.987, 6.755], [6.737, 5.836, 14.294], [7.838, 10.523, 8.916], [5.155, 14.112, 8.478], [10.303, 4.673, 3.893], [7.539, 8.925, 1.646], [3.522, 4.64, 0.922], [10.111, 2.245, 4.104], [4.483, 13.166, 0.344], [10.755, 12.336, 8.098], [0.912, 11.82, 9.788]], "Si": [[4.222, 12.315, 7.262], [10.587, 5.652, 12.986], [10.757, 0.271, 13.487], [5.641, 3.973, 0.459], [13.958, 0.957, 5.515], [8.974, 10.102, 10.85], [1.456, 3.447, 5.508], [0.934, 1.372, 11.656], [8.33, 7.037, 2.694], [12.232, 2.452, 12.28], [7.46, 6.824, 10.946], [0.978, 8.096, 0.939], [9.288, 9.913, 2.729], [2.017, 13.38, 11.029], [11.399, 14.224, 7.026], [3.052, 14.227, 1.803], [8.967, 5.526, 5.523], [0.23, 8.261, 3.628], [2.436, 10.83, 2.671], [8.568, 12.693, 8.733], [6.973, 13.595, 7.26], [5.252, 5.919, 9.133], [3.043, 2.726, 14.379], [5.355, 12.82, 2.427], [9.06, 12.158, 12.056], [10.578, 8.629, 5.235], [0.581, 8.469, 12.08], [8.795, 12.679, 0.884], [3.347, 4.699, 7.296], [9.105, 2.048, 6.15], [2.881, 10.763, 10.2], [8.25, 5.173, 1.265], [12.328, 8.646, 11.752]]}}, "run_times": ["melt and quench on a learned NEP in LAMMPS, and an anneal on PET-MAD-S 1.6, 6 runs (100 atoms): 668 to 1,056 s each on 4 vCPUs (AMD EPYC, Intel Xeon).", "r²SCAN+rVV10 relaxation in VASP, 6 runs (100 atoms): 309 to 1,628 s each on 16 vCPUs (AMD EPYC, Intel Xeon).", "r²SCAN response to a field in VASP, 4 runs (100 atoms): 985 to 1,423 s each on 16 vCPUs (AMD EPYC, Intel Xeon).", "r²SCAN+rVV10 force constants in VASP, 4 runs (100 atoms): 311 to 837 s each on 16 vCPUs (AMD EPYC, Intel Xeon).", "r²SCAN+rVV10 elastic constants in VASP, 4 runs (100 atoms): 772 to 1,144 s each on 16 vCPUs (Intel Xeon).", "HSE06 levels in VASP, 4 runs (100 atoms): 134 to 323 s each on 16 vCPUs (AMD EPYC, Intel Xeon).", "r²SCAN optical spectrum in VASP, 4 runs (100 atoms): 354 to 508 s each on 16 vCPUs (Intel Xeon).", "r²SCAN+rVV10 elastic constants in VASP, with no result, 2 runs: 882 to 1,124 s each on 16 vCPUs (AMD EPYC, Intel Xeon)."]}